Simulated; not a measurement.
{"formula": "UCuGe", "space_group": "P-6m2", "property": "relaxed structure and formation energy", "method": {"name": "r²SCAN", "program": "dft", "known_error": "On compounds of Pa to Cm in our tests, with or without rVV10, it missed over 50 measured formation enthalpies by 0.07 to 0.08 eV per atom and 147 volumes by 2.2% on average."}, "notes": ["A learned potential took the relaxation's first steps, and DFT finished it. No distortion of lower symmetry was looked for, except any that an order of spins or orbitals brings, so the crystal may be unstable against one.", "The values with spin–orbit coupling rest on a further run, with no atom moved and the spins started along c. All the others leave it out. With Pa to Cm we haven't tested the coupling's effect on the formation energy against measurement, and it can differ much between functionals and between programs.", "The hull is built from a list of measured and predicted phases of these elements, in the same method. Most of those were relaxed by a learned potential and then loosely by DFT, which in a few left the potential's cell as it was.", "In our tests the cohesive energies of 22 transition metals missed by 0.4 eV per atom on average, and a compound carries its elements' errors in proportion.", "In our tests the cohesive energies of Th to Cm missed by up to 1 eV per atom.", "The states at the Fermi level are averaged over about 0.1 eV.", "The formation energy is relative to α-U, fcc Cu and diamond Ge.", "A partly filled 5f shell has several states in r²SCAN, and a calculation can end in one that is up to 0.1 eV per atom above the lowest, with another gap and another ranking of the magnetic orders. In our tests, r²SCAN's volumes for metals with moments on uranium ran from 4% too small to 7% too large.", "The moments on uranium are the spins alone, without the orbital moment, which opposes the spin and is usually as large or larger. The real moments on uranium, and their order, may be quite different, and in many such metals they vanish.", "Uranium has no stable isotope, so this crystal is radioactive.", "DFT can miss strong correlation in the 5f bands of uranium, so the real states at the Fermi level may be quite different.", "r²SCAN can give a metal moments that are too large, or that the real one lacks, and can choose the wrong order."], "caution": "Some of these results are doubtful; see the notes after them.", "structure": {"cell": {"a": 4.167, "c": 3.965}, "sites": [["U", "1a", 0, 0, 0], ["Cu", "1d", "1/3", "2/3", 0.5], ["Ge", "1f", "2/3", "1/3", 0.5]], "relaxed_in": "r²SCAN", "before_relaxation": {"source": "a calculated one from the Materials Project", "space_group": "P-6m2", "cell": {"a": 4.14, "c": 3.908}, "sites": [["U", "1a", 0, 0, 0], ["Cu", "1d", "1/3", "2/3", 0.5], ["Ge", "1f", "2/3", "1/3", 0.5]]}}, "values": {"formation_energy_eV_per_atom": -0.335, "energy_above_hull_meV_per_atom": 0, "cohesive_energy_eV_per_atom": 4.75, "band_gap_eV": 0.0, "states_at_fermi_level_per_eV_per_atom": 0.74, "unenhanced_sommerfeld_coefficient_mJ_per_K2_per_mol_of_atoms": 1.76, "density_g_per_cm3": 10.42, "volume_Å3_per_atom": 19.87, "magnetic_order": "ferromagnetic", "kind_of_order_is_decided_in_this_method": false, "net_moment_μB_per_formula_unit": 3.02, "formation_energy_with_spin_orbit_eV_per_atom": -0.334, "band_gap_with_spin_orbit_eV": 0.0, "states_at_fermi_level_with_spin_orbit_per_eV_per_atom": 0.88, "dimensions_of_bonding": 3, "is_polar": false, "nearest_neighbours_Å": {"Cu–Ge": 2.41, "U–Ge": 3.12}, "neighbours": {"U": "6 Ge at 3.12 Å and 6 Cu at 3.12 Å", "Cu": "3 Ge at 2.41 Å and 6 U at 3.12 Å", "Ge": "3 Cu at 2.41 Å and 6 U at 3.12 Å"}, "shortest_distances_of_other_pairs_Å": {"U–U": 3.96, "Cu–Cu": 3.96, "Ge–Ge": 3.96}, "lowest_mixture_of_other_formulas": [{"formula": "U3Cu4Ge4", "space_group": "Immm", "share_of_atoms": 0.917, "formation_energy_eV_per_atom": -0.365, "structure_is_from": "the Materials Project"}, {"formula": "U", "share_of_atoms": 0.083}], "energy_above_that_mixture_meV_per_atom": 0}, "notes_on_the_results": {"notes": ["Another structure of this formula, one from Alexandria in space group Cmcm, lies 85 meV per atom above the crystal.", "Not all of this formula's structures in our list were calculated, and another may lie nearer to the crystal in energy than the one that is 85 meV per atom higher.", "The relaxed crystal is itself among the listed phases, one from the Materials Project, and the Materials Project or the COD lists a sample in its space group.", "The magnetic order is undecided, since the lowest states are too close to rank with confidence.", "A distortion to a lower symmetry strains the crystal by up to 0.7% and shifts atoms by up to 0.03 Å, which is averaged out in the structure that is given."]}, "run_times": {"relaxation_and_ground_state": ["The learned potential PET-OMat, first guess at the structure, which DFT may not use (3 atoms): 7 s on 4 vCPUs (AMD EPYC).", "r²SCAN single point, 7 runs: from 14 s (3 atoms, 10×10×10 k-mesh, light settings) to 1.7 min (6 atoms, 500 k-points, spin-polarised, light settings) on 4 vCPUs (AMD EPYC), summing to 5.5 min.", "r²SCAN single point, 6 runs (spin-polarised): from 60 s (12 atoms, 360 k-points, light settings) to 6.1 min (12 atoms, 1,088 k-points) on 16 vCPUs (AMD EPYC), summing to 14 min.", "r²SCAN relaxation (3 atoms, 810 k-points, spin-polarised, 7 steps): 1.9 min on 4 vCPUs (AMD EPYC).", "r²SCAN relaxation, 5 runs (spin-polarised): from 75 s (6 atoms, 336 k-points, 5 steps) to 19 min (12 atoms, 1,088 k-points, 4 steps) on 16 vCPUs (AMD EPYC), summing to 45 min.", "r²SCAN relaxation, with its SCF unconverged (12 atoms, 168 k-points, spin-polarised): 3.6 min on 16 vCPUs (AMD EPYC).", "r²SCAN single point with band energies (3 atoms, 3,584 k-points, bands at 538 k-points, spin-polarised): 91 s on 16 vCPUs (AMD EPYC).", "r²SCAN single point with density of states (3 atoms, 2,430 k-points, spin-polarised): 89 s on 16 vCPUs (AMD EPYC).", "r²SCAN+SOC single point with density of states (3 atoms, 2,430 k-points): 5.7 min on 16 vCPUs (AMD EPYC).", "Together these used 19 vCPU-hours."]}}